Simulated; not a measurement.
{"formula": "Tl2TeS3", "space_group": "Pnma", "property": "effective masses", "method": {"name": "r²SCAN+rVV10 without spin–orbit coupling or phonons, as the bare bands' conductivity masses, averaged over each edge's carriers at 300 K", "program": "The DFT code and BoltzTraP2 26.3.1", "known_error": "In our tests against HSE06 with spin–orbit coupling, r²SCAN's mean masses were 8% off for the electrons of 12 semiconductors and 13% off for the holes of nine, which were mostly too light."}, "notes": ["A carrier's mass is the harmonic mean over directions.", "The distance to the next band is the least at one k-point, among the states within 0.1 eV of the edge.", "Spin–orbit coupling on its heavy atoms can change the masses markedly.", "Coordinates of k are in the reciprocal axes of the conventional cell.", "The remaining notes are on the crystal's structure and ground state.", "The gap in r²SCAN+rVV10 is typically 20 to 30% too narrow, by our tests.", "With spin–orbit coupling a gap in r²SCAN+rVV10 is usually too narrow, so it needn't be nearer the real one than the gap without."], "caution": "Some of these results are doubtful; see the notes after them.", "structure": {"cell": {"a": 8.087, "b": 13.494, "c": 5.981}, "sites": [["Tl", "8d", 0.1771, 0.079, 0.1879], ["Te", "4c", 0.3886, 0.25, 0.7433], ["S", "4c", 0.4241, 0.25, 0.3477], ["S", "8d", 0.0566, 0.1096, 0.6684]], "relaxed_in": "r²SCAN+rVV10", "starting_structure": "a calculated one from the Materials Project"}, "values": {"electron_mass_mₑ": 0.55, "electron_masses_by_direction_mₑ": {"along c": 0.25, "along b": 0.93, "along a": 3.0}, "electron_density_of_states_mass_mₑ": 1.5, "effective_density_of_conduction_states_at_300_K_per_cm3": 4.8e+19, "conduction_bottom_at": "near k = (0, 0, 0.38)", "distance_to_the_next_conduction_band_eV": 0.06, "hole_mass_mₑ": 0.73, "hole_masses_by_direction_mₑ": {"along a": 0.52, "along b": 0.58, "along c": 2.3}, "hole_density_of_states_mass_mₑ": 0.9, "effective_density_of_valence_states_at_300_K_per_cm3": 2.2e+19, "valence_top_at": "Γ", "distance_to_the_next_valence_band_eV": 0.31}, "ground_state": {"method": "r²SCAN+rVV10", "program": "dft", "energy_above_hull_meV_per_atom": 0, "magnetic_order": "none"}, "notes_on_the_results": {"notes": ["A check of the slopes at some points suggests that the interpolation makes the holes about 11% too heavy."]}, "run_times": {"this_property": ["r²SCAN+rVV10 single point with band energies, 6 runs (24 atoms, 18 k-points): from 15 s (bands at 24 k-points) to 62 s (bands at 320 k-points) on 16 vCPUs (AMD EPYC), summing to 4.1 min.", "BoltzTraP2, band interpolation and Boltzmann transport (24 atoms, 10 bands, 660 irreducible k-points): 17 s on 4 vCPUs (AMD EPYC).", "Together these used 66 vCPU-minutes."]}}